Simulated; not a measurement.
{"formula": "CuMg14CoO16", "space_group": "Pmmm", "property": "relaxed structure and formation energy", "method": {"name": "r²SCAN+U (U = 2.3 eV on Co)", "program": "dft", "known_error": "On oxides and halides with a U in our tests, it missed measured formation enthalpies by 0.03 eV per atom and volumes by 1% on average. Its competing phases and elements may have used any of our builds. Put on one zero, their energies agreed within 0.13 meV per atom in nine of ten, but about one magnetic run in fifty ended in another state."}, "notes": ["A learned potential took the relaxation's first steps, and DFT finished it. No distortion of lower symmetry was looked for, except any that an order of spins or orbitals brings, so the crystal may be unstable against one.", "The hull is built from a list of measured and predicted phases of these elements, in the same method. Most of those were relaxed by a learned potential and then loosely by DFT, which in a few left the potential's cell as it was.", "The energies of the metals with a U, and of O₂, F₂ and Cl₂, each have a shift that is fitted to measured formation enthalpies.", "A label such as Mg1 counts that element's sites, in the structure's order.", "The formation energy is relative to fcc Cu, hcp Mg, Co's fitted energy and O₂'s fitted energy.", "r²SCAN binds monovalent Cu in oxides too weakly against divalent Cu and the metal, by about 0.1 eV for each Cu atom in our test against measurement. So it makes Cu₂O unstable against CuO and Cu, though the real one is stable.", "r²SCAN+U can choose the wrong magnetic order, or give one to a crystal that really has none.", "With a U, an order of the d orbitals can distort a crystal far more than it really does."], "caution": "Some of these results are doubtful; see the notes after them.", "values": {"formation_energy_eV_per_atom": -2.78, "energy_above_hull_meV_per_atom": 17, "band_gap_eV": 0.53, "density_g_per_cm3": 4.0, "volume_Å3_per_atom": 9.33, "magnetic_order": "antiferromagnetic", "kind_of_order_is_decided_in_this_method": true, "net_moment_μB_per_formula_unit": 0.0, "dimensions_of_bonding": 3, "is_polar": false, "nearest_neighbours_Å": {"Cu–O": 2.04, "Mg–O": 2.04, "Co–O": 2.09}, "neighbours": {"Cu": "6 O (2 at 2.04, 2 at 2.10 and 2 at 2.22 Å) [CuO₆ octahedron]", "Mg1": "6 O (2 at 2.04, 2 at 2.09 and 2 at 2.10 Å) [MgO₆ octahedron]", "Mg2, Mg3, Mg4, Mg5, Mg6 and Mg7": "6 O at 2.07 to 2.14 Å [MgO₆ octahedron]", "Co": "6 O (2 at 2.09, 2 at 2.10 and 2 at 2.18 Å) [CoO₆ octahedron]", "O1": "4 Mg (2 at 2.07 and 2 at 2.14 Å) and 2 Cu at 2.10 Å", "O2, O3 and O9": "6 Mg at 2.09 to 2.13 Å", "O4": "4 Mg (2 at 2.09 and 2 at 2.13 Å) and 2 Co at 2.10 Å", "O5": "1 Cu at 2.04 Å and 5 Mg (2 at 2.10 and 3 at 2.14 Å)", "O6 and O8": "1 Co at 2.09 to 2.18 Å and 5 Mg at 2.07 to 2.12 Å", "O7": "5 Mg (1 at 2.04, 2 at 2.07 and 2 at 2.10 Å) and 1 Cu at 2.22 Å"}, "shortest_distances_of_other_pairs_Å": {"Cu–Mg": 2.95, "Mg–Mg": 2.95, "Mg–Co": 2.96}, "lowest_mixture_of_other_formulas": [{"formula": "MgO", "space_group": "Fm-3m", "share_of_atoms": 0.875, "formation_energy_eV_per_atom": -3.047, "structure_is_from": "the Materials Project"}, {"formula": "CuCoO2", "space_group": "R-3m", "share_of_atoms": 0.125, "formation_energy_eV_per_atom": -1.051, "structure_is_from": "the Materials Project"}], "energy_above_that_mixture_meV_per_atom": 17}, "structure": {"cell": {"a": 4.202, "b": 8.358, "c": 8.5}, "sites": [["Cu", "1a", 0, 0, 0], ["Mg", "1c", 0, 0, 0.5], ["Mg", "1e", 0, 0.5, 0], ["Mg", "2o", 0.5, 0.2477, 0], ["Mg", "2p", 0.5, 0.2498, 0.5], ["Mg", "2s", 0.5, 0, 0.2513], ["Mg", "2t", 0.5, 0.5, 0.2499], ["Mg", "4u", 0, 0.2479, 0.2511], ["Co", "1g", 0, 0.5, 0.5], ["O", "1b", 0.5, 0, 0], ["O", "1d", 0.5, 0, 0.5], ["O", "1f", 0.5, 0.5, 0], ["O", "1h", 0.5, 0.5, 0.5], ["O", "2m", 0, 0.2439, 0], ["O", "2n", 0, 0.2501, 0.5], ["O", "2q", 0, 0, 0.2606], ["O", "2r", 0, 0.5, 0.2437], ["O", "4v", 0.5, 0.2502, 0.2495]], "relaxed_in": "r²SCAN+U (U = 2.3 eV on Co)", "before_relaxation": {"source": "a calculated one from the Materials Project", "space_group": "P4/mmm", "cell": {"a": 8.512, "c": 4.255}, "sites": [["Cu", "1a", 0, 0, 0], ["Mg", "2f", 0, 0.5, 0], ["Mg", "4j", 0.2493, 0.2493, 0], ["Mg", "4m", 0.2499, 0, 0.5], ["Mg", "4o", 0.2521, 0.5, 0.5], ["Co", "1c", 0.5, 0.5, 0], ["O", "1b", 0, 0, 0.5], ["O", "1d", 0.5, 0.5, 0.5], ["O", "2e", 0, 0.5, 0.5], ["O", "4k", 0.2494, 0.2494, 0.5], ["O", "4l", 0.2543, 0, 0], ["O", "4n", 0.2495, 0.5, 0]]}}, "notes_on_the_results": {"notes": ["The crystal's relaxation began in space group P4/mmm with 32 atoms in the primitive cell, and didn't keep that symmetry.", "Through its 6 O, Cu shares edges with 12 Mg, and corners with 2 Cu (Cu–O–Cu 180°) and 4 Mg. Through its 6 O, each Mg shares edges with 0 to 2 Cu, 10 to 12 Mg and 0 to 2 Co, and corners with 0 to 2 Cu, 2 to 6 Mg (Mg–O–Mg 176 to 180°) and 0 to 2 Co. Through its 6 O, Co shares edges with 12 Mg, and corners with 4 Mg and 2 Co (Co–O–Co 180°).", "Another structure of this formula, one from the Materials Project in space group P4/mmm, lies 2 meV per atom above the crystal, which counts as a tie, and has nearly the same volume.", "Against the structure on which the magnetic orders were first compared, the lowest one's relaxation strains the crystal by up to 1.0% and shifts atoms by up to 0.07 Å.", "Occupations of the d shells' natural orbitals, out of 1 for each spin, with U = 2.3 eV on Co: Co, majority 1.00 × 4, 0.99 and minority 0.99 × 2, 0.15, 0.12, 0.05.", "The electrons with a U may settle in several states, and this is the lowest that a search found in this cell. The orbitals with a U have less symmetry than the starting structure, and the atoms were free to follow.", "Whether the band gap is direct is left open, since the calculated cell, of 64 atoms, is nearly 32 copies of a smaller one, whose bands it folds together.", "The crystal has moments on Cu, which has no U, and in our tests on such compounds the gap in r²SCAN+U was typically a third of HSE06's."]}, "run_times": {"relaxation_and_ground_state": ["The learned potential PET-OMat, first guess at the structure, which DFT may not use (32 atoms): 10 s on 4 vCPUs (AMD EPYC).", "r²SCAN+U single point, 3 runs (32 atoms, 32 k-points, spin-polarised): 62 to 79 s each on 4 vCPUs (AMD EPYC), summing to 3.4 min.", "r²SCAN+U search for the lowest filling of the orbitals, 2 runs (32 atoms, 8 k-points, spin-polarised, light settings): 4.2 to 7.3 min each on 4 vCPUs (AMD EPYC).", "r²SCAN+U search for the lowest filling of the orbitals (64 atoms, 8 k-points, spin-polarised, light settings): 45 s on 16 vCPUs (AMD EPYC).", "r²SCAN+U single point, 3 runs (32 atoms, 32 k-points, spin-polarised): 22 to 31 s each on 4 vCPUs (AMD EPYC), summing to 83 s.", "r²SCAN+U single point, 33 runs: from 10 s (32 atoms, 90 k-points, light settings) to 1.7 min (64 atoms, 48 k-points, spin-polarised, light settings) on 16 vCPUs (AMD EPYC), summing to 21 min.", "r²SCAN+U relaxation, 13 runs: from 49 s (32 atoms, 135 k-points, 8 steps) to 4.6 min (64 atoms, 36 k-points, spin-polarised, 7 steps) on 16 vCPUs (AMD EPYC), summing to 29 min.", "r²SCAN+U single point with band energies, 2 runs (64 atoms, 72 k-points, spin-polarised): 3.6 min (bands at 90 k-points) and 5.2 min (bands at 154 k-points) on 16 vCPUs (AMD EPYC).", "Together these used 17 vCPU-hours."]}}